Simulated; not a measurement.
{"formula": "Ni4Nb2O9", "space_group": "Pbcn", "property": "orbital make-up of the electronic states", "method": {"name": "r²SCAN+U (U = 2.4 eV on Ni), with Löwdin's projections of the states", "program": "our DFT code", "known_error": "In our tests on eleven compounds of Cr to Ni, VASP's U, which acts on other orbitals than our DFT code's, gave the d states 1 to 9 points more of the valence edge, in one made the lowest empty state another band's, and moved the d states' centre up by up to 0.4 eV and the anion's p down by up to 0.6 in the five where those were compared, while another choice of orbitals often changes a share by 10 to 60% of itself."}, "notes": ["Our DFT code projects the states on free atoms' orbitals, made orthogonal by Löwdin's method, and our own script averages over energy, so counts and shares are approximate.", "A shell's centre is the mean energy of the middle 80% of its filled states, over all its element's atoms, and its marks are the means around their 10% and 90% points. Its count includes its share of the bonds, so a formally empty shell has one too.", "What a shell has below the lowest energy that is counted, as in the 2s bands of N, O and F, is left out, so its count can be short.", "Energies are from the valence-band top, and states are counted down to −12 eV. A shell may have gaps between its marks, so its centre is a mean and needn't be a level. Weight in a distant band can pull a mark far out, and the centre too.", "The U lowers the filled states of the shell that it acts on and raises the empty ones, so these figures depend on its size.", "The shares of the highest filled and the lowest empty state are means over any states that are degenerate with them. Those within 0.3 eV can differ, since a flatter band nearby can outweigh that state.", "The rest of the states lies in shells that aren't named, such as most elements' outer s, or in no orbital, as between the atoms. Most metals' empty p shells aren't projected on, so their neighbours' counts and shares take in part of that weight.", "The remaining notes are on the crystal's structure and ground state.", "In our tests on oxides of divalent Mn or Ni, the gap in r²SCAN with a U was mostly too narrow, by up to 1.8 eV.", "r²SCAN+U can choose the wrong magnetic order, or give one to a crystal that really has none."], "values": {"filled_shells": {"Ni 3d": {"electrons_per_atom": 8.2, "centre_eV": -2.81, "lower_mark_eV": -5.5, "upper_mark_eV": -1.0}, "Nb 4d": {"electrons_per_atom": 2.5, "centre_eV": -4.32, "lower_mark_eV": -6.1, "upper_mark_eV": -1.6}, "O 2p": {"electrons_per_atom": 5.0, "centre_eV": -3.22, "lower_mark_eV": -5.7, "upper_mark_eV": -0.9}}, "shares_within_0.3_eV_of_the_valence_band_top_percent": {"O 2p": 69, "Ni 3d": 27, "Nb 4d": 1, "the rest": 2}, "shares_within_0.3_eV_of_the_conduction_band_bottom_percent": {"Ni 3d": 45, "Nb 4d": 43, "O 2p": 8, "the rest": 5}, "shares_of_the_highest_filled_state_percent": {"O 2p": 71, "Ni 3d": 26, "Nb 4d": 1, "the rest": 2}, "shares_of_the_lowest_empty_state_percent": {"Ni 3d": 53, "Nb 4d": 39, "O 2p": 5, "the rest": 3}}, "structure": {"cell": {"a": 8.734, "b": 5.078, "c": 14.343}, "sites": [["Ni", "8d", 0.1638, -0.004, 0.187], ["Ni", "8d", 0.1649, 0.0067, 0.502], ["Nb", "8d", 0.0303, 0.5041, 0.8551], ["O", "4c", 0, 0.785, 0.25], ["O", "8d", 0.0048, 0.1652, 0.0856], ["O", "8d", 0.1491, 0.348, 0.2512], ["O", "8d", 0.1654, 0.3338, 0.5967], ["O", "8d", 0.1698, 0.3288, 0.9274]], "relaxed_in": "r²SCAN+U (U = 2.4 eV on Ni)", "starting_structure": "a measured one from the Crystallography Open Database"}, "ground_state": {"method": "r²SCAN+U", "program": "our DFT code", "energy_above_hull_meV_per_atom": 12, "magnetic_order": "ferrimagnetic"}, "notes_on_the_results": {"notes": ["The remaining notes are on the crystal's structure and ground state.", "Its opposed Ni moments are equal, as in an antiferromagnet, and it counts as ferrimagnetic only because no symmetry relates their sites."]}, "run_times": {"this_property": ["Our DFT code, r²SCAN+U single point with density of states (60 atoms, 45 k-points, 308-point k-mesh for the density of states, spin-polarised): 6.7 min on 16 vCPUs (AMD EPYC)."]}}